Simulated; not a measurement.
{"formula": "Ni2CoO2(BO3)", "space_group": "Pbam", "property": "electric field gradients and quadrupole couplings", "method": {"name": "r²SCAN+U (U = 2.4 eV on Ni and 2.3 eV on Co)", "program": "our DFT code", "known_error": "In our tests on 74 crystals, none a known magnet or with a U, 83 quadrupole couplings lay typically 10% from the measured ones, but small ones can be far off, and in four salts with nearly degenerate d orbitals Fe's Mössbauer splittings were mostly 1.6 to 3 times too large."}, "notes": ["The gradients are for atoms at rest. Vzz is the tensor's principal value of largest size. A coupling is the size of eQVzz/h, for the isotope's tabulated quadrupole moment Q (Stone, IAEA, INDC(NDS)-0833, 2021). A site's number counts its element's sites in the structure's order.", "The gradients are those of the magnetic state, whose order, uneven filling of the orbitals or slight distortion can give a site a gradient or an asymmetry that the structure's symmetry forbids. Where it makes a site's atoms differ, the largest is given. An NQR line leaves out the hyperfine field of that order, which would split it.", "The remaining notes are on the crystal's structure and ground state.", "In our tests on oxides of divalent Mn or Ni, the gap in r²SCAN with a U was mostly too narrow, by up to 1.8 eV.", "r²SCAN+U can choose the wrong magnetic order, or give one to a crystal that really has none."], "caution": "Some of these results are doubtful; see the notes after them.", "structure": {"cell": {"a": 9.183, "b": 11.96, "c": 2.932}, "sites": [["Ni", "2a", 0, 0, 0], ["Ni", "2d", 0, 0.5, 0.5], ["Ni", "4g", 0.0031, 0.2795, 0], ["Co", "4h", 0.2412, 0.8876, 0.5], ["B", "4h", 0.233, 0.1391, 0.5], ["O", "4g", 0.1136, 0.8573, 0], ["O", "4g", 0.1239, 0.4212, 0], ["O", "4h", 0.1185, 0.6404, 0.5], ["O", "4h", 0.1552, 0.0397, 0.5], ["O", "4h", 0.1586, 0.2392, 0.5]], "relaxed_in": "r²SCAN+U (U = 2.4 eV on Ni and 2.3 eV on Co)", "starting_structure": "a guess, made by putting other elements into another crystal's structure, and relaxing or resizing it with learned potentials"}, "values": {"sites": {"Ni1": {"Vzz_1e21_V_per_m2": -7.27, "asymmetry": 0.03, "isotope": "61Ni", "quadrupole_coupling_size_MHz": 28.5, "highest_NQR_line_MHz": 14.2}, "Ni2": {"Vzz_1e21_V_per_m2": -4.38, "asymmetry": 0.02, "isotope": "61Ni", "quadrupole_coupling_size_MHz": 17.2, "highest_NQR_line_MHz": 8.58}, "Ni3": {"Vzz_1e21_V_per_m2": -7.09, "asymmetry": 0.06, "isotope": "61Ni", "quadrupole_coupling_size_MHz": 27.8, "highest_NQR_line_MHz": 13.9}, "Co": {"Vzz_1e21_V_per_m2": 5.68, "asymmetry": 0.2, "isotope": "59Co", "quadrupole_coupling_size_MHz": 57.7, "highest_NQR_line_MHz": 12.3}, "B": {"Vzz_1e21_V_per_m2": 2.65, "asymmetry": 0.08, "Vzz_axis": "along c", "isotope": "11B", "quadrupole_coupling_size_MHz": 2.6, "highest_NQR_line_MHz": 1.3}, "O1": {"Vzz_1e21_V_per_m2": -4.65, "asymmetry": 0.46, "isotope": "17O", "quadrupole_coupling_size_MHz": 2.88, "highest_NQR_line_MHz": 0.831}, "O2": {"Vzz_1e21_V_per_m2": -6.78, "asymmetry": 0.48, "isotope": "17O", "quadrupole_coupling_size_MHz": 4.19, "highest_NQR_line_MHz": 1.21}, "O3": {"Vzz_1e21_V_per_m2": 5.43, "asymmetry": 0.69, "isotope": "17O", "quadrupole_coupling_size_MHz": 3.36, "highest_NQR_line_MHz": 0.937}, "O4": {"Vzz_1e21_V_per_m2": 5.75, "asymmetry": 0.02, "isotope": "17O", "quadrupole_coupling_size_MHz": 3.56, "highest_NQR_line_MHz": 1.07}, "O5": {"Vzz_1e21_V_per_m2": 4.86, "asymmetry": 0.17, "isotope": "17O", "quadrupole_coupling_size_MHz": 3.01, "highest_NQR_line_MHz": 0.897}}}, "ground_state": {"method": "r²SCAN+U", "program": "our DFT code", "energy_above_hull_meV_per_atom": 0, "magnetic_order": "ferrimagnetic"}, "notes_on_the_results": {"notes": ["By Löwdin's projections, B's p orbital along the axis of Vzz holds 0.54 electrons, and the two across it 0.63 each on average. These counts move charge from anions to cations, so they compare only between sites with like neighbours, and to about 0.03 electron. In our tests an imbalance of under 0.2 electron followed the gradient poorly.", "The gradient at Ni1, Ni2 and Ni3 is less sure than the known error says. In our repeats of gradients over 0.3 × 10²¹ V/m² that passed our other checks, our DFT code's and VASP's sizes differed by over a quarter at 17 of 48 sites of Ni and 12 of 44 of Ir, against 4% of all others."]}, "run_times": {"this_property": ["Our DFT code, r²SCAN+U single point with electric field gradients (36 atoms, 120 k-points, spin-polarised): 1.7 min on 16 vCPUs (AMD EPYC).", "Our DFT code, r²SCAN+U single point (36 atoms, 120 k-points, spin-polarised): 78 s on 16 vCPUs (AMD EPYC).", "Together these used 48 vCPU-minutes."]}}